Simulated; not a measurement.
{"material": "amorphous Si₅₀B₄₅K₅ oxide", "nominal_atomic_percent": {"B": 16.67, "K": 1.85, "O": 62.96, "Si": 18.52}, "how_its_cells_were_made": "The learned potential PET-MAD-S 1.6 cooled 6 melts of about 98 atoms (starting temperature 4100 to 4500 K) at 110 to 120 K/ps, with its pressure corrected to DFT's, to 45% of their starting temperature, and then to 300 K in a few ps. VASP, in r²SCAN+rVV10 without spin, then relaxed each glass's atoms and volume at 0 K. Springs kept the hot anions from pairing. So fast a quench leaves more disorder than a real glass has, and the composition may really crystallise or unmix.", "cell": "Number 3 of 6. One cell's values scatter about the glass's.", "atoms_in_the_cell": {"B": 17, "K": 1, "O": 64, "Si": 19}, "structure": {"method": "A learned potential's quench, last relaxed in r²SCAN+rVV10 by our DFT code.", "cubic_cell_side_angstrom": 11.053, "positions_angstrom": {"B": [[0.39, 1.46, 8.59], [10.23, 8.27, 7.81], [3.41, 4.19, 1.62], [0.86, 5.9, 2.12], [2.4, 7.95, 2.01], [2.35, 1.32, 4.98], [9.43, 8.78, 3.06], [1.28, 1.96, 2.87], [2.42, 9.03, 10.82], [10.16, 9.85, 1.04], [5.77, 5.83, 7.14], [1.64, 2.73, 0.6], [10.2, 8.69, 5.3], [3.93, 4.3, 4.05], [4.68, 5.48, 0.03], [2.71, 8.34, 7.0], [9.41, 0.05, 5.2]], "K": [[9.2, 5.57, 7.13]], "O": [[0.71, 5.55, 3.44], [6.15, 0.11, 5.29], [10.66, 9.6, 8.19], [6.64, 8.39, 9.58], [3.34, 8.24, 5.78], [9.84, 8.04, 4.13], [4.06, 5.33, 1.24], [5.01, 6.71, 10.61], [8.44, 10.29, 9.44], [9.3, 0.84, 4.06], [8.77, 8.07, 8.04], [1.64, 0.9, 8.47], [10.89, 7.24, 8.59], [3.24, 3.85, 2.94], [4.17, 0.32, 8.32], [5.45, 7.72, 4.32], [0.44, 2.91, 3.37], [10.46, 0.9, 9.34], [1.46, 1.88, 5.83], [7.13, 3.31, 3.38], [5.75, 2.78, 1.25], [10.3, 10.08, 5.23], [9.73, 0.02, 1.49], [9.41, 4.45, 3.98], [2.81, 3.45, 0.65], [2.68, 10.21, 10.16], [7.6, 6.12, 10.6], [2.49, 9.58, 7.54], [2.68, 8.97, 1.12], [4.58, 2.87, 7.59], [10.47, 7.97, 6.39], [0.21, 4.18, 5.7], [6.42, 6.11, 8.3], [8.6, 0.33, 6.26], [3.57, 0.9, 5.44], [0.07, 2.6, 7.87], [2.32, 7.2, 7.67], [7.4, 0.95, 2.21], [4.48, 5.41, 7.12], [10.13, 8.75, 1.88], [3.02, 7.84, 3.22], [4.3, 10.0, 3.89], [2.23, 3.99, 7.34], [1.32, 5.51, 9.66], [8.36, 9.66, 3.18], [0.4, 5.04, 1.16], [0.78, 3.08, 10.64], [10.62, 9.71, 10.83], [6.84, 9.73, 7.36], [4.87, 5.24, 3.93], [7.54, 3.47, 10.46], [1.34, 1.78, 1.52], [2.04, 1.14, 3.65], [1.47, 7.02, 1.68], [5.5, 1.87, 9.87], [7.32, 5.95, 3.5], [5.12, 1.51, 3.4], [8.52, 4.67, 1.52], [5.11, 4.4, 10.36], [9.83, 4.77, 10.22], [6.57, 1.28, 7.6], [1.96, 7.95, 10.15], [3.63, 3.71, 5.24], [6.5, 5.94, 5.98]], "Si": [[1.01, 3.16, 6.68], [6.03, 6.23, 4.43], [2.7, 10.74, 8.63], [11.01, 4.26, 4.09], [4.0, 8.47, 4.32], [5.99, 3.1, 10.75], [1.36, 7.02, 9.0], [7.05, 0.1, 6.62], [7.7, 9.11, 8.59], [4.78, 0.35, 4.49], [6.4, 6.82, 9.77], [3.75, 4.01, 6.84], [8.4, 4.76, 10.97], [8.68, 0.15, 2.73], [10.06, 10.4, 9.45], [5.16, 1.57, 8.33], [0.35, 4.66, 10.63], [6.36, 2.12, 2.58], [8.09, 4.59, 3.07]]}}, "density": {"method": "The volume that VASP's r²SCAN+rVV10 gave after the learned potential's quench.", "known_error": "It was 4% from the measured density (root mean square) in 45 oxide glasses and dense films.", "g_per_cm3": 2.19}, "thermal_conductivity": {"method": "Calculated by the harmonic theory of Allen and Feldman, in r²SCAN+rVV10 without spin, by our plane-wave PAW DFT code. That relaxed the cell's atoms again at its volume, to 0.003 eV/Å, and found its force constants by perturbation theory, at 500 eV and Γ. They were interpolated to 4×4×4 wavevectors, with the long-ranged forces of the Born charges. A mode's diffusivity sums its couplings to the others by the heat flux, and we gave that sum's delta function a Gaussian's standard deviation of 1.8 meV, which is four spacings of the lower half of the modes. The modes have Bose–Einstein statistics, and the structure is frozen at every temperature. Anharmonicity, the long free paths of sound waves, any electrons' heat and a film's interfaces are left out.", "known_error": "It usually reads low, and it failed its check on films. For about 55 bulk oxide glasses at room temperature, it gave a median 0.8 of the measured value, and 0.65 to 1.1 for eight in ten. About a quarter of those were measured as diffusivities, which we multiplied by our own heat capacities. For 19 oxide and nitride films the median was 0.8 too, but that range was 0.5 to 1.6, and it predicted the changes between one laboratory's films no better than assuming none. In–Zn and In–Ga–Zn oxides read 0.45 to 0.75, and no oxide of Hf or Zr could be checked. Other temperatures are nearly unchecked, and the cold values can be much lower still, as Si₃N₄'s was at 100 K.", "at_300_k_w_per_m_k": 0.817, "along_x_y_and_z_at_300_k_w_per_m_k": [0.729, 0.648, 1.07], "by_temperature_w_per_m_k": {"100 K": 0.418, "150 K": 0.569, "200 K": 0.676, "250 K": 0.756, "300 K": 0.817, "400 K": 0.907, "500 K": 0.968, "600 K": 1.01}}, "dielectric_response": {"method": "Perturbation theory in r²SCAN+rVV10 by our DFT code, on a shifted 2×2×2 mesh, with the ions' part from the harmonic modes at Γ. One soft mode can dominate that part in a cell.", "known_error": "These weren't themselves checked against measurements. In 356 oxide cells both constants were a median 2% above those of a method in VASP, whose static constant erred by about 25% against measured oxides. That one was 1.6 to 1.8 times too high for five of nine films with much La or Zr, and only 0.4 to 0.6 of the four highest measured constants, those of Nb₂O₅, SrTa₂O₆, LaLuO₃ and a bismuth borate.", "electronic_dielectric_constant": 2.21, "static_dielectric_constant": 4.04, "mean_born_charges_e": {"B": 2.23, "K": 1.23, "O": -1.58, "Si": 3.26}}, "run_times": ["r²SCAN+rVV10 relaxation, perturbation theory with a field and Allen–Feldman sums in our DFT code (101 atoms): 302 s on 16 vCPUs (AMD EPYC)."]}